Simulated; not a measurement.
{"formula": "CsU2(PO4)3", "space_group": "P2_1/c", "property": "refractive index and optical absorption", "method": {"name": "r²SCAN+U by independent particles, moved to HSE06's gap, without excitons, local fields, phonons or spin–orbit coupling", "program": "dft", "known_error": "We have no test on magnets, and in our tests on 54 other crystals with direct gaps over 1.2 eV, it missed the refractive index measured below the gap by 3% on average."}, "notes": ["In a magnet one shift for all transitions is crude, and those within an ion's own shell, which colour many such crystals, are missing. With uranium, spin–orbit coupling could lower the edge by anything from almost nothing to about 1.2 eV, and no value from this spectrum is corrected for that. If p, d or f levels of uranium form a band edge, spin–orbit coupling mixes them, which can brighten a weak or forbidden transition, though not one that parity forbids, and can shrink the spread between polarisations. r²SCAN+U misplaces the f levels of uranium, so the transitions from or to them are unreliable.", "Spin–orbit coupling, which is left out, splits a partly filled f shell, and may change the gap and this spectrum markedly.", "The onsets share the error of HSE06's gap. We have no test on such magnets, and in our tests on four magnetic dioxides of actinides HSE06 missed the measured gap by 0.3 eV on average.", "Coordinates of k are in the reciprocal axes of the conventional cell.", "The remaining notes are on the crystal's structure and ground state.", "The ground state's moments on uranium are the spins alone, without the orbital moments that spin–orbit coupling brings. The real moments on uranium, and their order, may be quite different, or they may vanish.", "In our tests on UO₂, CeO₂ and CeF₃, the gap in r²SCAN+U was about 1 to 3 eV too narrow (against the measured gaps in Chen and Kaltsoyannis, J. Phys. Chem. C 126, 11426, 2022; Lukens et al., Chemical Science, 2023; and Itoh et al., Journal of Luminescence, 2009).", "With spin–orbit coupling a gap in r²SCAN+U is usually too narrow, so it needn't be nearer the real one than the gap without.", "r²SCAN+U can choose the wrong magnetic order, or give one to a crystal that really has none."], "caution": "Some of these results are doubtful; see the notes after them.", "values": {"refractive_index_at_long_wavelengths": 1.66, "electronic_permittivity": 2.76, "refractive_index_at_589_nm": 1.68, "birefringence_at_long_wavelengths": 0.004, "birefringence_at_589_nm": 0.005, "abbe_number": 44, "onset_of_direct_absorption_at_1_per_μm_eV": 3.82, "onset_above_band_gap_eV": 0.65, "onset_of_direct_absorption_at_10_per_μm_eV": 5.98, "direct_absorption_at_589_nm_per_μm": 0, "efficiency_of_an_ideal_solar_cell_0.5_μm_thick_by_direct_absorption_percent": 1.1}, "structure": {"cell": {"a": 9.243, "b": 8.662, "c": 17.736, "beta": 120.59}, "sites": [["Cs", "4e", 0.1683, 0.0084, 0.4127], ["U", "4e", 0.1582, 0.0007, 0.9087], ["U", "4e", 0.4605, 0.5271, 0.2085], ["P", "4e", 0.1912, 0.2329, 0.7397], ["P", "4e", 0.2036, 0.7013, 0.6043], ["P", "4e", 0.5028, 0.7086, 0.4081], ["O", "4e", 0.0333, 0.1817, 0.1711], ["O", "4e", 0.0448, 0.6713, 0.6091], ["O", "4e", 0.147, 0.1347, 0.7972], ["O", "4e", 0.1963, 0.5987, 0.5319], ["O", "4e", 0.2181, 0.6281, 0.0853], ["O", "4e", 0.253, 0.1258, 0.6931], ["O", "4e", 0.3275, 0.148, 0.2955], ["O", "4e", 0.3362, 0.6765, 0.4046], ["O", "4e", 0.3514, 0.17, 0.9994], ["O", "4e", 0.3641, 0.6716, 0.6944], ["O", "4e", 0.4838, 0.1186, 0.6083], ["O", "4e", 0.4866, 0.1111, 0.1612]], "relaxed_in": "r²SCAN+U (U = 1 eV on uranium)", "starting_structure": "a measured one from the Crystallography Open Database"}, "ground_state": {"method": "r²SCAN+U", "program": "dft", "energy_above_hull_meV_per_atom": 0, "magnetic_order": "ferromagnetic", "kind_of_order_is_decided_in_this_method": false}, "notes_on_the_results": {"notes": ["Every transition is moved up by 1.48 eV, which makes the least direct gap 3.19 eV, as in HSE06. That is also its band gap, to within 0.02 eV.", "The transition across r²SCAN+U's least direct gap, at the zone-boundary point k = (0.5, 0, 0), is forbidden or nearly so: its Kane energy 2|p|²/m is under 0.01 eV. No transition at that point up to 3.0 eV higher has a mean Kane energy of 1 eV.", "Direct absorption that is under 1 per μm, but can still matter in a thick piece, begins at the least direct gap of 3.19 eV.", "Some polarisation reaches 1 per μm at 3.40 eV, but from 3.46 to 3.63 eV none does, and only at 3.86 eV do they all. The first polarisation lies at 30° from a and the last along b, 90° apart. In between, the strongest absorption falls back to 0.57 per μm, at 3.53 eV.", "Up to 10 eV, the mean ε₂, smoothed by 0.1 eV, has peaks of 1.6 at 6.9 eV and 1.9 at 9.4 eV.", "Sunlight (AM1.5G) offers 1.1 mA/cm² above the band gap of 3.18 eV, of which a film 500 nm thick on a mirror, with no reflection at its front, absorbs 0.4. With only the radiative loss of a perfect absorber with that gap, a film's efficiency would be 1.1%.", "A weaker band lies below the main absorption, and the onset at 1 per μm may be either's.", "The remaining notes are on the crystal's structure and ground state.", "The magnetic order is undecided, since the lowest states are too close to rank with confidence.", "The ground state's band edges weren't searched for again with spin–orbit coupling, so its gap with that may be too wide."]}, "run_times": {"this_property": ["HSE06 single point with band energies, 2 runs (72 atoms, 4 k-points, bands at 6 k-points, spin-polarised): 65 to 69 min each on 32 vCPUs.", "PBEsol+U single point, 2 runs (72 atoms, 4 k-points, spin-polarised): 50 s to 19 min each on 16 vCPUs (Intel Xeon).", "PBEsol+U search for the lowest filling of the orbitals (72 atoms, 4 k-points, spin-polarised, light settings): 18 min on 16 vCPUs (Intel Xeon).", "HSE06 single point with band energies, with its SCF unconverged (72 atoms, 4 k-points, bands at 6 k-points, spin-polarised): 6.0 min on 32 vCPUs (AMD EPYC).", "r²SCAN+U single point with independent-particle optics (72 atoms, 36 k-points, 340 empty bands, k·p interpolation between the k-points, spin-polarised): 74 min on 32 vCPUs (Intel Xeon).", "r²SCAN+U single point with independent-particle optics (72 atoms, 36 k-points, 1 k-point for the optics, 203 empty bands, spin-polarised): 25 min on 16 vCPUs (Intel Xeon).", "Together these used 131 vCPU-hours."]}}